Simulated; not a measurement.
{"title": "SiF₂ leaving (*Ge)SiF₃, on Si(100)-(2×1), with one F on each dimer atom (after 2 F₂)", "sort": "elimination of a divalent product", "process": "chemical etching, by neutral molecules or atoms in a vacuum, with no ions, light or solvent", "equation": "(*Ge)SiF₃ → *GeF + SiF₂(g)", "notation": "A star marks an atom that is bound to the rest of the solid, a dot a dangling bond, and (g) one molecule or atom in the gas.", "surface": "Si(100)-(2×1), with one F on each dimer atom. Ge took the place of three of the Si atoms that bind the reacting atom to the solid. The surface had already been through (*Ge)₂(*GeF)SiF + F₂(g) → (*Ge)₂SiF₂ + *GeF₂. Then came (*Ge)₂SiF₂ + F₂(g) → (*Ge)SiF₃ + *GeF. Each earlier step gave the lowest such product that a search found, whatever its barrier.", "series": [{"series": "A surface atom hands back one end group and leaves with two (the surface: Si(100)-(2×1), with one F on each dimer atom; the site: 1; the atom's end groups: F₃; the atom's bonds to the solid: 1; the earlier steps: 2 × F₂; the group that moves: F)", "what_changes": "the atom's replaced neighbours", "here": "3 Ge"}, {"series": "A surface atom hands back one end group and leaves with two (the surface: Si(100)-(2×1), with one X on each dimer atom; the site: 1; the atom's end groups: X₃; the atom's bonds to the solid: 1; the earlier steps: 2 × X₂; the atom's replaced neighbours: 3 Ge; the group that moves: X)", "what_changes": "the halogen X", "here": "F"}], "method": {"slab": "The slab was cut from the bulk crystal, with 7 atomic layers and an H-capped back. The lowest 2 layers and their H are held. For this record DFT relaxed all but the 32 held atoms of the slab's 84 (Ge₃Si₅₃H₁₆F₁₂), in a periodic cell of 10.87 by 10.87 Å at 90° (1.18 nm²) that is 25 Å high.", "dft": "Plane-wave PAW DFT, with a cutoff of 570 eV (around which the plane waves fade out), a 2×2 mesh of k-points shifted from Γ by 0.5 and 0.5 of a step, Gaussian smearing of 0.01 eV and a dipole correction. Each gas is one molecule in a box, at the same cutoff. Structures were converged on r²SCAN+rVV10's own forces, to 0.03 eV/Å unless a doubt says otherwise, by our optimiser, in which a learned potential only chooses the next point. Each energy is then a single point with a search for lower electronic states, magnetic ones included. The values in HSE06-D3(BJ), rev-vdW-DF2 and RPBE are such single points on r²SCAN+rVV10's structures, and not those methods' own minima or saddles. RPBE has no dispersion term, so can put a state that dispersion binds, as it does a large adsorbed molecule, far too high.", "search": "Paths were searched with the potential PET-MAD (PET-MAD-S 1.6, learned from r²SCAN without spin), with D3(BJ) added. From 3 choices of reacting atoms it relaxed 144 poses with the bonds half made, tried to climb from 19 of them to saddles, and drove the bonds from 10 other starts, and found 7 paths, repeats included. 3 of the lowest paths were then tried in DFT. The record gives the lowest, preferring those without side reactions. Each saddle has a negative curvature in DFT, and was followed down on both sides. A lower path, or another reaction altogether, may exist. Beside those counts, a second search from 40 new starts, with another learned potential, offered DFT no further path. The lowest product was also sought by a second search, from new starts.", "clusters": "A value “on a cluster” is the slab's in HSE06-D3(BJ), plus the named method's less HSE06-D3(BJ)'s on H15F5Ge2Si7, which is cut from each structure around the reacting atoms, with H on its 15 cut bonds. A gas is its own cluster. Those runs are the DFT code's, all-electron and scalar-relativistic, with the functionals in x2c-TZVPPall with added diffuse functions, and with no counterpoise correction. Whatever the cluster leaves out, such as most of a molecule's binding by dispersion, stays the hybrid's. As a test of the cut, the change from r²SCAN+rVV10 to HSE06-D3(BJ) in the barrier differs by 0.02 eV between cluster and slab, or 1% of that value.", "zero_point_terms": "They are harmonic, from the vibrations of 9 atoms at and around the reacting bonds, with all the others held.", "warnings": "The optimiser's points go through the program's interface for dynamics, which can warn of a trajectory's energy whenever the search jumps to an unrelated structure. A real change of electronic state at a given structure shows against its single point, and is then listed as a doubt."}, "known_errors": ["Against seven measured activation energies of eliminations from silanes, halodisilanes and germanes in the gas, r²SCAN+rVV10 with zero-point terms was off by 0.18 eV on average (8%), and missed our mark on the changes between like reactions (0.28 eV off, or about 100% of their mean size). On those molecules ωB97M-V (7%) and CCSD(T) (5%) met our marks. Taking SiF₂, SiCl₂, GeCl₂ or GeBr₂ out of a whole dimer on a perfect (100) terrace needed about twice the energy that their measured desorption temperatures imply (2.1 eV or 93% more, for an assumed prefactor of 10¹⁴ per second), which missed our mark, so a real face probably loses them by another route.", "In a random 44 steps with a whole barrier, a harder search from another seed moved that by a mean 0.04 eV (3%), and lowered no highest saddle by over 0.05 eV, but in two it found only a barrier 0.3 or 0.5 eV (5 or 48%) higher. Of eight with a partial or stray path, it lowered one by 1.05 eV (75% of those barriers' mean). Of 11 with no barrier, it gave a saddle in one. ", "Energies are electronic ones, extrapolated to no smearing, with no zero-point, thermal or entropy terms and no spin–orbit coupling. They hold for this slab and coverage, and the slab's size wasn't varied for this case.", "A surface that earlier steps prepared may not be in its lowest form. ", "The earlier steps leave the group in a pit, where its neighbours' new atoms can press on it, and its leaving relieves that strain. "], "doubts": ["Some of these results are doubtful; see the notes after them."], "reacting_bonds": {"mechanism_searched": "The reacting Si atom hands F to the Ge atom below it, and leaves.", "site_and_mechanism": "directly", "bonds_to_form": ["Ge41–F73"], "bonds_to_break": ["Si49–F73", "Si49–Ge41"]}, "outcome": "Three saddles were found on the path. The step's largest rise is from the surface before the step to the products apart. On its path the group first parts from its back bond, and only then hands over its F.", "values": [{"quantity": "barrier", "definition": "The energy of saddle 3 less that of the surface before the step. It's the path's largest rise from a minimum to a later saddle. Each method takes its own largest such value, among the sound states that it calculated, so in RPBE it's from the surface before the step to saddle 2.", "eV": {"r²SCAN+rVV10": 2.95, "HSE06-D3(BJ)": 2.85, "rev-vdW-DF2": 2.42, "RPBE": 2.28, "ωB97M-V on a cluster": 2.62}, "agreement": "The slab's 3 methods with dispersion span 0.53 eV, or 18% of r²SCAN+rVV10's value.", "zero_point_term_to_add_eV": {"r²SCAN+rVV10": -0.08}}, {"quantity": "reverse barrier", "definition": "The energy of saddle 1 less that of intermediate 1. It's the largest such rise on the way back from the path's end.", "eV": {"r²SCAN+rVV10": 0.88, "HSE06-D3(BJ)": 1.0, "rev-vdW-DF2": 0.96, "RPBE": 1.09, "ωB97M-V on a cluster": 1.16}, "agreement": "The slab's 3 methods with dispersion span 0.12 eV, or 14% of r²SCAN+rVV10's value.", "zero_point_term_to_add_eV": {"r²SCAN+rVV10": -0.01}}, {"quantity": "largest rise", "definition": "Each method's own largest rise from one state to a later one, between the reactants and the products, among the states that it calculated. In r²SCAN+rVV10 it's from the surface before the step to the products apart.", "eV": {"r²SCAN+rVV10": 3.48, "HSE06-D3(BJ)": 3.38, "rev-vdW-DF2": 2.88, "RPBE": 2.28, "ωB97M-V on a cluster": 3.18}, "agreement": "The slab's 3 methods with dispersion span 0.60 eV, or 17% of r²SCAN+rVV10's value.", "zero_point_term_to_add_eV": {"r²SCAN+rVV10": -0.1}}, {"quantity": "reaction energy", "definition": "The energy of the products apart less that of the surface before the step. It's negative where the step releases energy. The surface after is the lowest of 2 relaxed forms.", "eV": {"r²SCAN+rVV10": 3.48, "HSE06-D3(BJ)": 3.38, "rev-vdW-DF2": 2.88, "RPBE": 2.09, "ωB97M-V on a cluster": 3.18}, "agreement": "The slab's 3 methods with dispersion agree on the sign, and span 0.60 eV, or 17% of r²SCAN+rVV10's value. RPBE, without dispersion, has the same sign as r²SCAN+rVV10.", "zero_point_term_to_add_eV": {"r²SCAN+rVV10": -0.1}}, {"quantity": "reaction energy before anything leaves", "definition": "The energy of the path's end less that of the surface before the step.", "eV": {"r²SCAN+rVV10": 2.93, "HSE06-D3(BJ)": 2.83, "rev-vdW-DF2": 2.41, "RPBE": 2.15, "ωB97M-V on a cluster": 2.61}, "agreement": "The slab's 3 methods with dispersion agree on the sign, and span 0.52 eV, or 18% of r²SCAN+rVV10's value. RPBE, without dispersion, has the same sign as r²SCAN+rVV10.", "zero_point_term_to_add_eV": {"r²SCAN+rVV10": -0.08}}, {"quantity": "desorption energy of what leaves", "definition": "The energy of the products apart less that of the path's end. It includes the surface's relaxation afterwards, and no barrier to it was searched for.", "eV": {"r²SCAN+rVV10": 0.55, "HSE06-D3(BJ)": 0.55, "rev-vdW-DF2": 0.47, "RPBE": -0.06, "ωB97M-V on a cluster": 0.57}, "agreement": "The slab's 3 methods with dispersion agree on the sign, and span 0.08 eV, or 15% of r²SCAN+rVV10's value. RPBE, without dispersion, has the opposite sign to r²SCAN+rVV10.", "zero_point_term_to_add_eV": {"r²SCAN+rVV10": -0.02}}], "rate_constants": {"about": "log₁₀ of rates in s⁻¹ over one saddle at one site, by harmonic transition-state theory. Each takes its method's energies, and r²SCAN+rVV10's quantum vibrations of the atoms that the zero-point terms cover, with those under 50 cm⁻¹ raised to that. The spread is that of the methods with dispersion. It isn't the whole error, since tunnelling, other paths, anharmonic motion and the other atoms' entropy are left out. None is given where a barrier is too low for the theory, or from a molecule that the method binds by under 3kT. They haven't been checked against measurements, and aren't rates of growth or etching.", "tables": [{"of": "From the surface before the step over saddle 3. The products lie above this saddle, so the whole step can be far slower. In RPBE another of the path's rises is larger, so there the step can be slower than this.", "rates": [{"celsius": 25, "log10_per_second": {"r²SCAN+rVV10": -34.7, "HSE06-D3(BJ)": -33.0, "rev-vdW-DF2": -25.7, "RPBE": -21.5, "ωB97M-V on a cluster": -29.1}, "spread_in_decades": 9.0}, {"celsius": 250, "log10_per_second": {"r²SCAN+rVV10": -13.5, "HSE06-D3(BJ)": -12.5, "rev-vdW-DF2": -8.4, "RPBE": -6.0, "ωB97M-V on a cluster": -10.3}, "spread_in_decades": 5.1}, {"celsius": 600, "log10_per_second": {"r²SCAN+rVV10": -2.2, "HSE06-D3(BJ)": -1.6, "rev-vdW-DF2": 0.8, "RPBE": 2.3, "ωB97M-V on a cluster": -0.3}, "spread_in_decades": 3.0}]}, {"of": "Backwards from intermediate 1 over saddle 1.", "rates": [{"celsius": 25, "log10_per_second": {"r²SCAN+rVV10": -2.5, "HSE06-D3(BJ)": -4.5, "rev-vdW-DF2": -3.8, "RPBE": -5.9, "ωB97M-V on a cluster": -7.1}, "spread_in_decades": 4.6}, {"celsius": 250, "log10_per_second": {"r²SCAN+rVV10": 3.9, "HSE06-D3(BJ)": 2.8, "rev-vdW-DF2": 3.2, "RPBE": 2.0, "ωB97M-V on a cluster": 1.2}, "spread_in_decades": 2.7}, {"celsius": 600, "log10_per_second": {"r²SCAN+rVV10": 7.3, "HSE06-D3(BJ)": 6.6, "rev-vdW-DF2": 6.9, "RPBE": 6.1, "ωB97M-V on a cluster": 5.7}, "spread_in_decades": 1.6}]}]}, "notes": ["Where two minima follow each other on the path, the saddle between them wasn't located. They can differ in conformation or in bonding.", "A separate search over sites and conformers found no product of this equation alone that lies more than 0.05 eV below this path's.", "HSE06-D3(BJ)'s values, and those on a cluster that build on them, are less sure, since the program warned of saddle 2 (dispersion reference change).", "ωB97M-V on a cluster gave no energy for saddle 2. A closed shell or a doublet on the cluster can't stand for the slab's spin."], "states": {"about": "All of these are r²SCAN+rVV10's, unless a key names another method. An atom's number is its place in the cell, and a bonded neighbour is any atom within about 1.3 times the sum of the covalent radii, which at a saddle can be a mere contact. Energies count from the surface before the step, with any arriving gas far away. An imaginary wavenumber is from DFT's curvature along a direction that the optimiser's model gave, so its size is a lower limit. Bader's charges are left out where their basins were doubtful, and on a slab with covalent bonds between like atoms, where their signs can mislead. Löwdin's are on another scale, and are too positive by the electrons that their orbitals miss, as their mean shows. Atoms' moments are Hirshfeld's. A slab's gap and edges are those of the whole thin slab at its k-points, surface states and underside included, so they aren't the material's own. Those points omit Γ, so they can overstate even the slab's gap, and serve only to compare states. Where a molecule has no bound empty level, its LUMO is a state of its box. The dipole is the whole cell's, and is positive where its positive end is on top.", "in_order": [{"state": "the surface before the step", "is": "a minimum", "energy_eV": 0.0, "lengths_Å": {"Ge41–F73": 3.42, "Si49–F73": 1.56, "Si49–Ge41": 2.37}, "bonded_neighbours_Å": {"Ge41": "Si49 2.37, Si50 2.39, Si34 2.39, Si37 2.40", "Si49": "F73 1.56, F83 1.60, F81 1.60, Ge41 2.37", "F73": "Si49 1.56"}, "loewdin_charges_e": {"Ge41": -0.21, "Si49": 1.73, "F73": -0.44, "mean of all atoms": 0.04}, "gap_eV": {"r²SCAN+rVV10": 1.61, "HSE06-D3(BJ)": 2.06}, "band_edges_from_the_vacuum_eV": {"r²SCAN+rVV10": {"highest_filled": -7.04, "lowest_empty": -5.44}, "HSE06-D3(BJ)": {"highest_filled": -7.43, "lowest_empty": -5.37}}, "dipole_e_Å": -1.21}, {"state": "the path's start", "is": "a minimum", "energy_eV": 0.0, "lengths_Å": {"Ge41–F73": 3.42, "Si49–F73": 1.56, "Si49–Ge41": 2.37}}, {"state": "saddle 1", "is": "a saddle", "energy_eV": 2.05, "lengths_Å": {"Ge41–F73": 3.59, "Si49–F73": 1.59, "Si49–Ge41": 2.39}, "angles_deg": {"Si49–F73–Ge41": 32, "Si49–Ge41–F73": 20}, "imaginary_wavenumber_per_cm": 145, "bonded_neighbours_Å": {"Ge41": "F84 2.10, Si49 2.39, Si37 2.43, Si34 2.43", "Si49": "F73 1.59, F81 1.60, F83 1.60, Ge41 2.39, Si50 2.54", "F73": "Si49 1.59"}, "loewdin_charges_e": {"Ge41": 0.2, "Si49": 1.61, "F73": -0.45, "mean of all atoms": 0.04}, "gap_eV": {"r²SCAN+rVV10": 0.74, "HSE06-D3(BJ)": 1.13}, "dipole_e_Å": -1.34, "other_bonds_since_the_reactants": "Ge41–F84 and Si49–Si50 formed, and Ge41–Si50 parted"}, {"state": "intermediate 1", "is": "a minimum", "energy_eV": 1.17, "lengths_Å": {"Ge41–F73": 4.81, "Si49–F73": 1.57, "Si49–Ge41": 3.26}, "bonded_neighbours_Å": {"Ge41": "F84 2.28, Si37 2.40, Si34 2.43, Si50 2.95", "Si49": "F73 1.57, F83 1.57, F81 1.59, Si50 2.33", "F73": "Si49 1.57"}, "loewdin_charges_e": {"Ge41": 0.18, "Si49": 1.7, "F73": -0.46, "mean of all atoms": 0.04}, "gap_eV": {"r²SCAN+rVV10": 1.18, "HSE06-D3(BJ)": 1.66}, "dipole_e_Å": -1.17, "other_bonds_since_the_reactants": "Ge41–F84 and Si49–Si50 formed"}, {"state": "intermediate 2", "is": "a minimum", "energy_eV": 2.16, "lengths_Å": {"Ge41–F73": 4.68, "Si49–F73": 1.57, "Si49–Ge41": 4.43}}, {"state": "saddle 2", "is": "a saddle", "energy_eV": 2.7, "lengths_Å": {"Ge41–F73": 2.41, "Si49–F73": 1.66, "Si49–Ge41": 3.56}, "angles_deg": {"Si49–F73–Ge41": 121, "Si49–Ge41–F73": 24}, "imaginary_wavenumber_per_cm": 202, "bonded_neighbours_Å": {"Ge41": "Si50 2.38, Si37 2.38, Si34 2.40", "Si49": "F83 1.63, F81 1.64, F73 1.66", "F73": "Si49 1.66"}, "loewdin_charges_e": {"Ge41": 0.18, "Si49": 1.29, "F73": -0.43, "mean of all atoms": 0.04}, "moments_muB": {"cell": 0.0, "Si49": -0.25, "Ge41": 0.13}, "gap_eV": {"r²SCAN+rVV10": 0.53, "HSE06-D3(BJ)": 0.74}, "dipole_e_Å": -1.17}, {"state": "intermediate 3", "is": "a minimum", "energy_eV": 2.6, "lengths_Å": {"Ge41–F73": 1.97, "Si49–F73": 1.82, "Si49–Ge41": 3.45}}, {"state": "saddle 3", "is": "a saddle", "energy_eV": 2.95, "lengths_Å": {"Ge41–F73": 1.78, "Si49–F73": 2.96, "Si49–Ge41": 4.65}, "angles_deg": {"Si49–F73–Ge41": 157, "Si49–Ge41–F73": 15}, "imaginary_wavenumber_per_cm": 27, "bonded_neighbours_Å": {"Ge41": "F73 1.78, Si34 2.38, Si50 2.40, Si37 2.46", "Si49": "F83 1.59, F81 1.64", "F73": "Ge41 1.78"}, "loewdin_charges_e": {"Ge41": 0.49, "Si49": 1.11, "F73": -0.47, "mean of all atoms": 0.04}, "gap_eV": {"r²SCAN+rVV10": 1.55, "HSE06-D3(BJ)": 2.02}, "dipole_e_Å": -1.12}, {"state": "the path's end", "is": "a minimum", "energy_eV": 2.93, "lengths_Å": {"Ge41–F73": 1.77, "Si49–F73": 3.16, "Si49–Ge41": 4.9}, "bonded_neighbours_Å": {"Ge41": "F73 1.77, Si34 2.38, Si50 2.40, Si37 2.46", "Si49": "F83 1.59, F81 1.64", "F73": "Ge41 1.77"}, "loewdin_charges_e": {"Ge41": 0.49, "Si49": 1.11, "F73": -0.47, "mean of all atoms": 0.04}, "gap_eV": {"r²SCAN+rVV10": 1.55, "HSE06-D3(BJ)": 2.02}, "dipole_e_Å": -1.08}, {"state": "the surface after the step", "is": "a minimum", "lengths_Å": {"Ge41–F73": 1.77}, "bonded_neighbours_Å": {"Ge41": "F73 1.77, Si34 2.38, Si50 2.40, Si37 2.45", "F73": "Ge41 1.77"}, "loewdin_charges_e": {"Ge41": 0.51, "F73": -0.47, "mean of all atoms": 0.04}, "gap_eV": {"r²SCAN+rVV10": 1.54, "HSE06-D3(BJ)": 2.01}, "band_edges_from_the_vacuum_eV": {"r²SCAN+rVV10": {"highest_filled": -7.01, "lowest_empty": -5.46}, "HSE06-D3(BJ)": {"highest_filled": -7.39, "lowest_empty": -5.38}}, "dipole_e_Å": -1.18}, {"state": "the leaving gas", "is": "a molecule of SiF₂", "bonded_neighbours_Å": {"Si49": "F81 1.60, F83 1.60"}, "loewdin_charges_e": {"Si49": 1.11, "mean of all atoms": 0.06}, "homo_lumo_gap_eV": {"r²SCAN+rVV10": 4.47, "HSE06-D3(BJ)": 5.38}}]}, "structures": {"about": "Positions in Å of the reacting groups and the atoms that hold them, with the vacuum along +z. The minima and saddles are r²SCAN+rVV10's. The slab is periodic in its plane, so two bonded atoms may be printed a cell apart.", "the path's start": "Si34 2.74 8.23 12.43; Si37 5.35 5.40 12.35; Ge41 4.15 6.88 13.81; Si49 2.78 6.50 15.70; Si50 6.04 7.75 14.97; F73 3.33 5.67 16.90; F81 2.72 8.01 16.20; F83 1.23 6.19 15.47; F84 2.76 4.43 14.66", "saddle 1": "Si34 2.70 8.18 12.45; Si37 5.42 5.44 12.38; Ge41 3.87 6.59 13.86; Si49 3.99 7.25 16.16; Si50 6.36 7.78 15.44; F73 4.71 6.50 17.36; F81 3.82 8.83 16.36; F83 2.47 6.81 16.43; F84 2.55 5.02 14.28", "saddle 2": "Si34 2.68 8.20 12.49; Si37 5.41 5.40 12.30; Ge41 4.27 6.91 13.75; Si49 2.37 6.79 16.76; Si50 6.07 7.77 15.04; F73 3.73 6.22 15.99; F81 1.23 6.18 15.75; F83 2.47 8.29 16.13; F84 2.87 4.84 14.15", "saddle 3": "Si34 2.72 8.26 12.38; Si37 5.32 5.41 12.40; Ge41 4.16 7.03 13.83; Si49 1.44 5.40 17.24; Si50 6.09 7.77 15.04; F73 3.01 6.84 15.18; F81 0.49 5.49 15.91; F83 0.48 6.16 18.26; F84 2.86 4.49 14.48", "the path's end": "Si34 2.72 8.26 12.37; Si37 5.31 5.40 12.39; Ge41 4.15 7.03 13.82; Si49 1.03 5.70 17.36; Si50 6.07 7.76 15.04; F73 2.97 6.83 15.13; F81 0.37 5.47 15.87; F83 -0.32 5.87 18.18; F84 2.86 4.45 14.53"}, "notes_on_the_results": {"doubts": ["Intermediate 2 lies 0.99 eV above intermediate 1. No path up to it was converged, so a higher saddle may lie there.", "At saddle 3 none of the step's own bonds is clearly forming or breaking: each is either well beyond a bond's length or little changed by the unstable mode, in which F83 moves most. So it's either a very loose saddle or that of another motion on the way, such as a group's turning. Values that rest on it are this path's, and a better path may lie lower."]}, "run_times": ["r²SCAN+rVV10 relaxation, with the learned potential PET-MAD choosing the steps, 12 runs (80 to 84 atoms): 29 to 119 s each on 16 vCPUs (AMD EPYC, Intel Xeon).", "r²SCAN+rVV10 single point, with a search for lower electronic states, 28 runs (80 to 84 atoms): 50 to 608 s each on 16 vCPUs (AMD EPYC, Intel Xeon).", "search for the lowest product with the learned potential PET-MAD and D3(BJ), 3 runs (82 to 84 atoms): 134 to 293 s each on 16 vCPUs (AMD EPYC, Intel Xeon).", "r²SCAN+rVV10 relaxation of a molecule in the DFT code, with the learned potential PET-MAD choosing the steps, 2 runs (2 to 3 atoms): 16 to 25 s each on 8 vCPUs (AMD EPYC, Intel Xeon).", "r²SCAN+rVV10 single point of a molecule in the DFT code, with a search for lower electronic states, 2 runs (2 to 3 atoms): 18 to 32 s each on 8 vCPUs (AMD EPYC).", "relaxations with the learned potential PET-MAD and D3(BJ) (84 atoms): 178 s on 8 vCPUs (AMD EPYC).", "search for the step's paths with the learned potential PET-MAD and D3(BJ) (84 atoms): 5,463 s on 16 vCPUs (AMD EPYC).", "starts for a second search with the learned potential PET-MAD and D3(BJ) (84 atoms): 429 s on 8 vCPUs (AMD EPYC).", "searches for saddles and their ends with a learned potential, and not DFT (84 atoms): 131 s on one shared H100.", "r²SCAN+rVV10 search for saddles and their ends in the DFT code, with the learned potential PET-MAD choosing the steps, 2 runs (84 atoms): 1,593 to 5,972 s each on 16 vCPUs (Intel Xeon).", "first guesses at the step's saddles with the learned potential PET-MAD and D3(BJ) (84 atoms): 307 s on 16 vCPUs (AMD EPYC).", "relaxations with a learned potential, and not DFT (81 atoms): 11 s on one shared H100.", "checks of the proposed structures with the learned potential PET-MAD and D3(BJ) (84 atoms): 30 s on 8 vCPUs (AMD EPYC).", "rev-vdW-DF2 single point of a molecule in the DFT code, with a search for lower electronic states (3 atoms): 14 s on 8 vCPUs (AMD EPYC).", "RPBE single point of a molecule in the DFT code, with a search for lower electronic states (3 atoms): 9 s on 8 vCPUs (AMD EPYC).", "HSE06-D3(BJ) single point of a molecule in the DFT code, with a search for lower electronic states (3 atoms): 15 s on 8 vCPUs (AMD EPYC).", "rev-vdW-DF2 single point, with a search for lower electronic states, 2 runs (84 atoms): 67 to 97 s each on 16 vCPUs (AMD EPYC).", "RPBE single point, with a search for lower electronic states, 2 runs (84 atoms): 31 to 59 s each on 16 vCPUs (AMD EPYC).", "HSE06-D3(BJ) single point, with a search for lower electronic states (84 atoms): 17 s on one H100.", "rev-vdW-DF2 single points on 5 structures in the DFT code, with a search for lower electronic states (84 atoms): 388 s on 16 vCPUs (Intel Xeon).", "RPBE single points on 5 structures in the DFT code, with a search for lower electronic states (84 atoms): 258 s on 16 vCPUs (AMD EPYC).", "HSE06-D3(BJ) single points on 5 structures in the DFT code, with a search for lower electronic states (84 atoms): 97 s on one H200.", "r²SCAN+rVV10 force constants by finite differences in the DFT code, 7 runs (81 to 84 atoms): 239 to 1,845 s each on 16 vCPUs (AMD EPYC).", "r²SCAN+rVV10 force constants by finite differences in the DFT code (3 atoms): 63 s on 8 vCPUs (AMD EPYC).", "HSE06-D3(BJ) single point, with a search for lower electronic states (84 atoms): 14 s on one H200.", "single points of a molecule or a capped cluster in HSE06-D3(BJ), ωB97M-V, r²SCAN+rVV10, in a triple-zeta basis, in the DFT code, 7 runs (3 to 29 atoms): 4 to 57 s each on 8 vCPUs (AMD EPYC)."]}